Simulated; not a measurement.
{"formula": "Ca3Al2As4", "space_group": "C2/c", "property": "point defect", "of": {"defect": "Al on As's site", "site": ["As", "8f", 0.1115, 0.3294, 0.4763]}, "method": {"name": "DD-RSH-CAM supercell at one k-point, with the atoms held where r²SCAN left them after a search in PBEsol, and corrected for its size", "program": "VASP 6.6.1, with our DFT code for the band gap and the permittivities, and pydefect 0.10.1 for the correction", "known_error": "This sort of defect wasn't checked systematically, but donors' levels deeper than 0.1 eV were 0.4 eV from measured ones on average, and anion vacancies' 0.2 eV."}, "notes": ["Only the nearest neighbours are listed, so longer bonds may be left out.", "The remaining notes are on the crystal's structure and ground state.", "The gap in r²SCAN is typically 20 to 30% too narrow, by our tests."], "caution": "Some of these results are doubtful; see the notes after them.", "structure": {"cell": {"a": 12.982, "b": 10.108, "c": 6.636, "beta": 90.79}, "sites": [["Ca", "4e", 0, 0.0988, 0.25], ["Ca", "8f", 0.1214, 0.372, 0.9758], ["Al", "8f", 0.2038, 0.1241, 0.5891], ["As", "8f", 0.1115, 0.3294, 0.4763], ["As", "8f", 0.1544, 0.088, 0.9381]], "relaxed_in": "r²SCAN", "starting_structure": "a calculated one from the Materials Project"}, "values": {"host_band_gap_eV": 1.87, "stable_charges": [2, 1, 0, -1, -2], "transition_levels": [{"charges": "+2/+1", "above_valence_band_eV": 0.21, "below_conduction_band_eV": 1.66}, {"charges": "+1/0", "above_valence_band_eV": 0.56, "below_conduction_band_eV": 1.31}, {"charges": "0/-1", "above_valence_band_eV": 0.65, "below_conduction_band_eV": 1.21}, {"charges": "-1/-2", "above_valence_band_eV": 1.26, "below_conduction_band_eV": 0.6}]}, "ground_state": {"method": "r²SCAN", "program": "our DFT code", "energy_above_hull_meV_per_atom": 0, "magnetic_order": "none"}, "notes_on_the_results": {"notes": ["Charges from +2 to −2 were calculated, in a supercell of 54 atoms whose images lie 10.1 Å apart. There, at one mean-value k-point, away from Γ, VASP relaxed 16 defect structures with PBEsol, and then, with r²SCAN, the best at each charge that the defect held. A relaxation stops, often at its first step in the second functional, once it is predicted to gain under 4 meV more in the first or 8 meV in the second, and that gain is counted. One that runs out of steps may have up to 50 meV left. The size correction (after Kumagai and Oba) uses a static permittivity of 14 to 24 by axis. Of two sites it is on the one that is lowest at a charge of −2, by 0.67 eV in PBEsol. Its other charges were started only there, and on another site its levels may differ.", "VASP then ran DD-RSH-CAM on five of the defect's structures and on the perfect cell, with the atoms held. Those are the states that were stable in r²SCAN or might become so, and the hybrid hasn't tested any other charge. The valence-band top is the perfect cell's highest level, moved by r²SCAN's step from its k-point to the true top, and the gap of 1.9 eV is DD-RSH-CAM's by our DFT code. DD-RSH-CAM's share of exact exchange falls from 100% at short range to 12% at long range, which is the inverse of the crystal's electronic permittivity, and is half way between at 0.4 Å.", "As the Fermi level rises through the gap, the defect's charge goes from +2 to +1, then 0, then −1, then −2. (+2/+1) lies 0.21 eV above the valence-band top and 1.66 eV below the conduction-band bottom. (+1/0) lies 0.56 eV above the valence-band top and 1.31 eV below the conduction-band bottom. (0/−1) lies 0.65 eV above the valence-band top and 1.21 eV below the conduction-band bottom. (−1/−2) lies 1.26 eV above the valence-band top and 0.60 eV below the conduction-band bottom.", "Counting from the valence-band top, the study from r²SCAN's energies, in HSE06's gap of 1.7 eV, has (+2/+1) at 0.05 eV; (+1/−1) at 0.46 eV; (−1/−2) at 1.17 eV. That puts (+2/+1) 1.69 eV, (+1/−1) 1.27 eV and (−1/−2) 0.56 eV below HSE06's conduction-band bottom.", "At a charge of −2, it has 2 Al at 2.52 Å and 5 Ca at 2.97 to 3.22 Å, where As had 2 Al at 2.50 Å and 5 Ca at 3.02 to 3.35 Å. At a charge of −1, with one unpaired electron and 33% of the atoms' spin on one Al, it has 2 Al at 2.56 Å and 5 Ca at 3.01 to 3.39 Å, where As had 2 Al at 2.50 Å and 5 Ca at 3.02 to 3.35 Å. At a charge of 0, it has 2 Al at 2.52 to 2.63 Å and 4 Ca at 3.07 to 3.43 Å, where As had 2 Al at 2.50 Å and 5 Ca at 3.02 to 3.35 Å (of which 1 Ca is now 3.89 Å away), and lies 0.3 Å off the site. At a charge of +1, with one unpaired electron and 50% of the atoms' spin on one Al and one As, it has 2 Al at 2.56 to 2.79 Å, 1 As at 2.90 Å and 4 Ca at 3.15 to 3.32 Å, where As had 2 Al at 2.50 Å and 5 Ca at 3.02 to 3.35 Å (of which 1 Ca is now 4.45 Å away), and lies 0.8 Å off the site. At a charge of +2, it has 2 Al at 2.59 to 2.90 Å, 1 As at 2.73 Å and 4 Ca at 3.13 to 3.51 Å, where As had 2 Al at 2.50 Å and 5 Ca at 3.02 to 3.35 Å (of which 1 Ca is now 4.65 Å away), and lies 1.0 Å off the site.", "That near the valence-band top, and at so high a charge, (+2/+1) may not lie in the gap at all, given the error of the correction for the cell's size.", "The charge 0 is stable by only 0.04 eV, which is within this method's error, so it may not be stable at all.", "Another form of this crystal is 4 meV per atom lower, so this one may be unstable to a distortion that this supercell can't hold."]}, "run_times": {"this_property": ["Our DFT code, r²SCAN DFPT permittivity and Born charges with their ground state (18 atoms, 54 k-points, further k-points of its own for the field's response): 91 s on 16 vCPUs (AMD EPYC).", "Our DFT code, RPA@r²SCAN dielectric matrix at one q-point with its ground state (18 atoms, 2 k-points, 1,816 empty bands, 150 eV screening cutoff): 81 s on 16 vCPUs (AMD EPYC).", "Our DFT code, DD-RSH-CAM single point (18 atoms, 36 k-points): 2.3 min on 32 vCPUs (AMD EPYC).", "Our DFT code, DD-RSH-CAM's screened stand-in single point with band energies (18 atoms, 36 k-points, bands at 1 k-point): 2.4 min on 32 vCPUs (AMD EPYC).", "Our DFT code, r²SCAN single point (18 atoms, 24 k-points): 9 s on 4 vCPUs (AMD EPYC).", "Our DFT code, HSE06 single point with band energies (18 atoms, 36 k-points, bands at 1 k-point): 2.3 min on 32 vCPUs (AMD EPYC).", "Our DFT code, r²SCAN single point with band energies (18 atoms, 50 k-points, bands at 4 k-points): 15 s on 4 vCPUs (AMD EPYC).", "Our DFT code, r²SCAN DFPT Γ-point phonons, permittivity and Born charges with their ground state (18 atoms, 54 k-points, further k-points of its own for the field's response): 3.0 min on 16 vCPUs (AMD EPYC).", "pydefect, finite-size charge corrections, 19 runs: 2 to 3 s each on 4 vCPUs, summing to 43 s.", "Its runs, timed or not, include those on the perfect crystal, and the semilocal search for the defect's structures."]}}